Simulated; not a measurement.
{"formula": "La8Ir3Te4S", "space_group": "R-3m", "property": "optical response and colour of a metal", "method": {"name": "r²SCAN+rVV10", "program": "dft", "known_error": "In our tests on 21 metals, its reflectance near 633 nm missed the measured one by 4 percentage points in the median, but by 19 to 28 in copper, TiN and AuAl₂, and in an earlier test by 38 in VN."}, "notes": ["The spectrum is that of independent particles, without local fields or spin–orbit coupling. The free electrons' damping isn't calculated, but taken as 0.1 eV. The transitions between bands are smeared by 0.1 eV, and their lifetimes, which would smooth peaks and dips, are left out.", "A reflectance is a flat surface's at normal incidence, and the colour is that of its mirror reflection in daylight. They and ε are means over polarisations. The film is free-standing and has that mean ε, and the sunlight is AM1.5G. The sphere is far smaller than the wavelength, and a value for a range is a mean over photon energy.", "r²SCAN+rVV10 misplaces the f levels of La, so the transitions from or to them are unreliable.", "The lowest plasmon is taken as the first energy at which ε₁ rises through zero with an ε₂ under 2, or under 5 if that zero is sharp. The strongest peak of energy loss can lie far higher. Over 8 eV ε₁ often grazes zero, so the plasmon can be many eV wide, and another zero could have counted. Its energy hasn't been tested against measurement."], "values": {"unscreened_plasma_energy_of_free_electrons_eV": 2.37, "least_unscreened_plasma_energy_over_polarisations_eV": 2.09, "polarisation_of_plasmon_and_onset": "along c", "lowest_plasmon_eV": 11.75, "interband_onset_eV": null, "reflectance_percent": {"450 nm": 44, "550 nm": 36, "633 nm": 30, "650 nm": 29}, "permittivity_at_633_nm": {"ε1": 11, "ε2": 4.1}, "interband_ε2": {"0.5 eV": 26, "0.75 eV": 11, "1 eV": 6.4, "1.25 eV": 4.9, "1.5 eV": 4.8, "2 eV": 4.2, "3 eV": 14, "5 eV": 9.4}, "colour_CIELAB": {"L*": 66, "a*": -3, "b*": -9, "C*": 9}, "sunlight_absorbed_by_an_opaque_piece_percent": 64, "daylight_through_a_10_nm_film_percent": 44, "width_of_hyperbolic_range_eV": 0.0, "absorption_of_a_small_sphere_in_water_um2_per_um3": {"400 to 700 nm": 8.1, "700 to 1350 nm": 8.3}, "mean_interband_ε2_from_800_to_2500_nm": 8.9}, "structure": {"cell": {"a": 8.592, "c": 22.649}, "sites": [["La", "6c", 0, 0, 0.2371], ["La", "18h", 0.1614, 0.8386, 0.0965], ["Ir", "9d", 0.5, 0, 0.5], ["Te", "3a", 0, 0, 0], ["Te", "9e", 0.5, 0, 0], ["S", "3b", 0, 0, 0.5]], "relaxed_in": "r²SCAN+rVV10", "starting_structure": "a calculated one from the Alexandria database"}, "ground_state": {"method": "r²SCAN+rVV10", "program": "dft", "energy_above_hull_meV_per_atom": 18, "magnetic_order": "none"}, "notes_on_the_results": {"notes": ["The free electrons' plasma energy is 2.37 eV (2.1 across c and 2.8 along c). The plasmon is given for light polarised along c, where the crystal conducts best. That polarisation's ε₁ first rises through zero at 1.04 eV, but with an ε₂ of 5.7 that is too damped to count as a plasmon. The lowest zero that is sharp, or has little loss, is the plasmon at 11.75 eV.", "Up to 8 eV, the mean ε₂ of the transitions between bands has a local peak of 16 at 2.8 eV. For light polarised along c, the ε₂ of the transitions between bands is already over 1 at 0.3 eV, the lowest energy that is looked at, so no onset is given. A clear window, in which it stays under 1 just above the plasmon, is looked for only where the plasmon lies under 5 eV.", "Between 0.5 and 5 eV, a small sphere of it in water absorbs with its most prominent peak at 0.95 eV, where its cross-section for each volume is 13 μm² per μm³ and ε is −1.6 + 5.9i. By 5 eV that cross-section has risen further, to 45. The sphere's plasmon needs ε₁ near −3.5 and a small ε₂.", "From 5.43 eV to 5.55 eV, ε₁ is negative for one polarisation and positive for another. But to count as hyperbolic it has to be larger in size than ε₂ in both, and no such range is 0.05 eV wide. Within that stretch it comes nearest at 5.49 eV, where ε is 0.49 + 10i across c and −0.56 + 11i along c."]}, "run_times": {"this_property": ["r²SCAN+rVV10 single point with independent-particle optics (16 atoms, 5×5×5 k-mesh, 347 bands, k·p interpolation between the k-points): 2.0 min on 16 vCPUs (Intel Xeon)."]}}